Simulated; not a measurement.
{"formula": "C7H12N4O3S", "space_group": "P2_1", "property": "spin–orbit splittings at the band edges", "method": {"name": "r²SCAN with spin–orbit coupling", "program": "dft", "known_error": "In our tests on 11 semiconductors with no atom heavier than tellurium, r²SCAN's split-off energies were typically 5% under the measured ones (in Carrier and Wei, arXiv:cond-mat/0403409), while its gaps are usually too narrow, and its spin splittings have had only one test against measurement (Sakano et al., arXiv:1205.3005)."}, "notes": ["The bands, and so the gap, were made self-consistent with spin–orbit coupling, with no atom moved.", "The remaining notes are on the crystal's structure and ground state.", "In a crystal of molecules, the gap in r²SCAN+rVV10 was typically 35 to 45% narrower than by G₀W₀ in our tests."], "structure": {"cell": {"a": 5.477, "b": 7.229, "c": 12.252, "beta": 93.09}, "sites": [["C", "2a", 0.0452, 0, 0.1341], ["C", "2a", 0.0505, 0.3187, 0.406], ["C", "2a", 0.0609, 0.2999, 0.5185], ["C", "2a", 0.2412, 0.253, 0.3459], ["C", "2a", 0.2616, 0.2125, 0.5728], ["C", "2a", 0.4397, 0.1617, 0.3985], ["C", "2a", 0.4489, 0.1415, 0.5105], ["H", "2a", 0.0736, 0.2449, 0.913], ["H", "2a", 0.0866, 0.8537, 0.435], ["H", "2a", 0.1034, 0.8866, 0.6359], ["H", "2a", 0.1206, 0.2092, 0.723], ["H", "2a", 0.2162, 0.694, 0.837], ["H", "2a", 0.2462, 0.779, 0.0887], ["H", "2a", 0.3217, 0.469, 0.8541], ["H", "2a", 0.3898, 0.0995, 0.7171], ["H", "2a", 0.3965, 0.155, 1.0115], ["H", "2a", 0.3973, 0.5709, 0.4486], ["H", "2a", 0.4134, 0.6073, 0.6481], ["H", "2a", 0.4546, 0.0695, 0.8996], ["O", "2a", 0.0381, 0.4171, 0.1755], ["O", "2a", 0.4315, 0.1877, 0.9361], ["O", "2a", 0.4864, 0.3786, 0.1878], ["N", "2a", 0.0759, 0.8245, 0.1051], ["N", "2a", 0.1791, 0.5576, 0.8449], ["N", "2a", 0.2472, 0.1068, 0.1419], ["N", "2a", 0.2786, 0.1992, 0.6844], ["S", "2a", 0.2455, 0.2995, 0.2058]], "relaxed_in": "r²SCAN+rVV10", "starting_structure": "a measured one from the Crystallography Open Database"}, "values": {"r²SCAN_gap_without_the_coupling_eV": 3.42, "r²SCAN_gap_with_the_coupling_eV": 3.42, "valence_top_at": "Γ", "conduction_bottom_at": "Γ", "valence_spin_splitting_meV": 0, "valence_spin_splitting_coefficient_α_eV_Å": "under 0.05", "conduction_spin_splitting_meV": 0, "conduction_spin_splitting_coefficient_α_eV_Å": "under 0.05"}, "ground_state": {"method": "r²SCAN+rVV10", "program": "dft", "energy_above_hull_meV_per_atom": 154, "magnetic_order": "none"}, "notes_on_the_results": {"notes": ["Without the coupling, neither edge is a threefold level that lies clear of the other bands, so no split-off energy is given.", "Spins at the valence edge: the band's two branches lie within 1 meV of each other. Near Γ they have no splitting that is linear in k, or one with a coefficient under 0.05 eV Å.", "Spins at the conduction edge: the band's two branches lie within 1 meV of each other. Near Γ they have no splitting that is linear in k, or one with a coefficient under 0.05 eV Å.", "The remaining notes are on the crystal's structure and ground state.", "Its volume ends 6% smaller than in the measured structure from which it began. The calculation leaves out thermal and zero-point expansion."]}, "run_times": {"this_property": ["r²SCAN single point, 2 runs (54 atoms): 10 s (24 k-points) and 19 s (105 k-points) on 16 vCPUs (AMD EPYC).", "r²SCAN single point with band energies, 2 runs (54 atoms, 24 k-points): 12 s (bands at 5 k-points) and 51 s (bands at 75 k-points) on 16 vCPUs (Intel Xeon).", "r²SCAN+SOC single point with band energies (54 atoms, 24 k-points, with a search for the band edges over many further k-points): 80 s on 16 vCPUs (AMD EPYC).", "Together these used 46 vCPU-minutes."]}}